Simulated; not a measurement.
{"formula": "Bi2NiRhO6", "space_group": "P2_1/c", "property": "relaxed structure and formation energy", "method": {"name": "r²SCAN+U (U = 2.4 eV on Ni)", "program": "dft", "known_error": "On oxides and halides with a U in our tests, it missed measured formation enthalpies by 0.03 eV per atom and volumes by 1% on average. Its competing phases and elements may have used any of our builds. Put on one zero, their energies agreed within 0.13 meV per atom in nine of ten, but about one magnetic run in fifty ended in another state."}, "notes": ["The values with spin–orbit coupling rest on a further run, with no atom moved and the spins started along c. All the others leave it out. In our tests on four compounds of Pb, formation energies lay 0.12 eV per atom below measured enthalpies on average without the coupling, and 0.03 below with it.", "The hull is built from a list of measured and predicted phases of these elements, in the same method. Most of those were relaxed by a learned potential and then loosely by DFT, which in a few left the potential's cell as it was.", "The energies of the metals with a U, and of O₂, F₂ and Cl₂, each have a shift that is fitted to measured formation enthalpies.", "The states at the Fermi level are averaged over about 0.1 eV.", "A label such as O1 counts that element's sites, in the structure's order.", "The formation energy is relative to rhombohedral Bi, Ni's fitted energy, fcc Rh and O₂'s fitted energy.", "Our list of phases has no other structure of this formula, so none was compared.", "r²SCAN+U can choose the wrong magnetic order, or give one to a crystal that really has none."], "caution": "Some of these results are doubtful; see the notes after them.", "structure": {"cell": {"a": 5.425, "b": 5.728, "c": 9.529, "beta": 125.43}, "sites": [["Bi", "4e", 0.2285, 0.0614, 0.7371], ["Ni", "2a", 0, 0, 0], ["Rh", "2d", 0.5, 0, 0.5], ["O", "4e", 0.1475, 0.1815, 0.4671], ["O", "4e", 0.246, 0.7121, 0.4398], ["O", "4e", 0.3593, 0.039, 0.2539]], "relaxed_in": "r²SCAN+U (U = 2.4 eV on Ni)", "before_relaxation": {"source": "a calculated one from the Alexandria database", "space_group": "P2_1/c", "cell": {"a": 5.466, "b": 5.806, "c": 9.512, "beta": 125.01}, "sites": [["Bi", "4e", 0.2444, 0.0607, 0.7566], ["Ni", "2a", 0, 0, 0], ["Rh", "2d", 0.5, 0, 0.5], ["O", "4e", 0.1393, 0.1933, 0.4431], ["O", "4e", 0.2824, 0.6924, 0.4578], ["O", "4e", 0.3627, 0.0413, 0.2522]]}}, "values": {"formation_energy_eV_per_atom": -1.216, "energy_above_hull_meV_per_atom": 45, "band_gap_eV": 0.0, "states_at_fermi_level_per_eV_per_atom": 0.24, "unenhanced_sommerfeld_coefficient_mJ_per_K2_per_mol_of_atoms": 0.57, "density_g_per_cm3": 9.3, "volume_Å3_per_atom": 12.06, "magnetic_order": "ferrimagnetic", "kind_of_order_is_decided_in_this_method": true, "net_moment_μB_per_formula_unit": 1.0, "formation_energy_with_spin_orbit_eV_per_atom": -1.122, "band_gap_with_spin_orbit_eV": 0.0, "states_at_fermi_level_with_spin_orbit_per_eV_per_atom": 0.27, "dimensions_of_bonding": 3, "is_polar": false, "nearest_neighbours_Å": {"Rh–O": 2.01, "Ni–O": 2.06, "Bi–O": 2.26}, "neighbours": {"Bi": "8 O (6 at 2.26 to 2.47 and 2 at 2.86 to 2.88 Å) [1 more O at 3.29 Å]", "Ni": "6 O (2 at 2.06, 2 at 2.09 and 2 at 2.12 Å) [NiO₆ octahedron, angles 84 to 96°]", "Rh": "6 O (4 at 2.01 and 2 at 2.04 Å) [RhO₆ octahedron, angles 86 to 94°]", "O1": "1 Rh at 2.04 Å, 1 Ni at 2.09 Å and 3 Bi (1 at 2.30, 1 at 2.44 and 1 at 2.88 Å)", "O2": "1 Rh at 2.01 Å, 1 Ni at 2.12 Å (Rh–O–Ni 146°) and 3 Bi (1 at 2.45, 1 at 2.47 and 1 at 2.86 Å)", "O3": "1 Rh at 2.01 Å, 1 Ni at 2.06 Å and 2 Bi at 2.26 and 2.37 Å"}, "shortest_distances_of_other_pairs_Å": {"Bi–Ni": 3.12, "Bi–Rh": 3.24, "Bi–Bi": 3.75, "Ni–Rh": 3.88}, "lowest_mixture_of_other_formulas": [{"formula": "Bi2Rh2O7", "space_group": "Fd-3m", "share_of_atoms": 0.55, "formation_energy_eV_per_atom": -1.22, "structure_is_from": "the Materials Project"}, {"formula": "Bi2O3", "space_group": "P2_1/c", "share_of_atoms": 0.25, "formation_energy_eV_per_atom": -1.373, "structure_is_from": "the Materials Project"}, {"formula": "NiO", "space_group": "Fm-3m", "share_of_atoms": 0.2, "formation_energy_eV_per_atom": -1.234, "structure_is_from": "the Materials Project"}], "energy_above_that_mixture_meV_per_atom": 45}, "notes_on_the_results": {"notes": ["DFT reaches this structure both by itself and after a learned potential has taken the relaxation's first steps. No distortion of lower symmetry was looked for, except any that an order of spins or orbitals brings, so the crystal may be unstable against one.", "Through its 8 O, Bi shares faces with 1 Ni and 1 Rh, edges with 4 Bi, 2 Ni and 2 Rh, and corners with 6 Bi, 1 Ni and 1 Rh. Through its 6 O, Ni shares faces with 2 Bi, edges with 4 Bi, and corners with 2 Bi and 6 Rh. Through its 6 O, Rh shares faces with 2 Bi, edges with 4 Bi, and corners with 2 Bi and 6 Ni.", "Occupations of the d shells' natural orbitals, out of 1 for each spin, with U = 2.4 eV on Ni: Ni, majority 1.00 × 2, 0.99 × 2, 0.98 and minority 1.00, 0.99 × 2, 0.16, 0.15.", "The electrons with a U may settle in several states, and this is the lowest that a search found in this cell.", "It has no gap, as the valence and conduction bands overlap, by at least 0.40 eV.", "With spin–orbit coupling it has no gap, as the valence and conduction bands, of both spins together, overlap by at least 0.36 eV. Without it there is none, as they overlap by at least 0.40 eV. The two overlaps come from different k-points, so a change in them needn't all be the coupling's.", "The crystal comes out as a metal with its U, which suits insulators: a U favours moments, and an order of charges or orbitals that would open a gap can be missed."]}, "run_times": {"relaxation_and_ground_state": ["The learned potential PET-OMat, first guess at the structure, which DFT may not use (20 atoms): 11 s on 4 vCPUs (Intel Xeon).", "r²SCAN+U single point, 8 runs (20 atoms, spin-polarised): from 17 s (24 k-points, light settings) to 55 s (36 k-points) on 4 vCPUs (Intel Xeon), summing to 3.8 min.", "r²SCAN+U single point, 70 runs: from 7 s (20 atoms, 120 k-points, spin-polarised, light settings) to 7.6 min (40 atoms, 240 k-points, spin-polarised) on 16 vCPUs, summing to 70 min.", "r²SCAN+U search for the lowest filling of the orbitals, 5 runs (spin-polarised, light settings): from 21 s (20 atoms, 12 k-points) to 10 min (40 atoms, 6 k-points) on 4 vCPUs (Intel Xeon), summing to 14 min.", "r²SCAN+U relaxation, 12 runs (spin-polarised): from 25 s (20 atoms, 168 k-points, 2 steps) to 9.4 min (40 atoms, 200 k-points, 7 steps) on 16 vCPUs, summing to 44 min.", "r²SCAN+U single point with band energies, 4 runs (20 atoms, 400 k-points, spin-polarised): from 47 s (bands at 272 k-points) to 86 s (bands at 44 k-points) on 16 vCPUs, summing to 4.3 min.", "r²SCAN+U single point with density of states (20 atoms, 72 k-points, 576-point k-mesh for the density of states, spin-polarised): 54 s on 16 vCPUs (Intel Xeon).", "r²SCAN+U+SOC single point with density of states (20 atoms, 72 k-points, 576-point k-mesh for the density of states): 2.4 min on 16 vCPUs (Intel Xeon).", "r²SCAN+U+SOC single point with band energies (20 atoms, 72 k-points, bands at 22 k-points): 58 s on 16 vCPUs (Intel Xeon).", "Together these used 34 vCPU-hours."]}}